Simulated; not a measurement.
{"formula": "SrZr4(PO4)6", "space_group": "R-3", "property": "point defect", "of": {"defect": "interstitial Zr"}, "method": {"name": "r²SCAN supercell at one k-point, searched from several starting structures in PBEsol, corrected for its size, and set against HSE06's band edges", "program": "VASP 6.6.1, with our DFT code for the band edges and the permittivity, and pydefect 0.10.1 for the correction"}, "notes": ["Charges from +4 to 0 were calculated, in a supercell of 105 atoms whose images lie 9.3 Å apart. There, at one mean-value k-point, away from Γ, VASP relaxed 16 defect structures with PBEsol, and then, with r²SCAN, the best at each charge that the defect held. A relaxation stops, often at its first step in the second functional, once it is predicted to gain under 4 meV more in the first or 8 meV in the second, and that gain is counted. One that runs out of steps may have up to 50 meV left. The size correction (after Kumagai and Oba) uses a static permittivity of 8.9 to 11.9 by axis.", "The remaining notes are on the crystal's structure and ground state.", "The gap in r²SCAN is typically 20 to 30% too narrow, by our tests."], "caution": "Some of these results are doubtful; see the notes after them.", "values": {"host_band_gap_eV": 6.41, "stable_charges": [4, 3, 2, 1, 0], "further_charges_may_be_stable": true, "transition_levels": [{"charges": "+4/+3", "above_valence_band_eV": 2.57, "below_conduction_band_eV": 3.84}, {"charges": "+3/+2", "above_valence_band_eV": 3.57, "below_conduction_band_eV": 2.85}, {"charges": "+2/+1", "above_valence_band_eV": 5.11, "below_conduction_band_eV": 1.31}, {"charges": "+1/0", "above_valence_band_eV": 5.88, "below_conduction_band_eV": 0.53}], "formation_energy_with_fermi_level_at_valence_band_top_eV": {"+4": -9.26, "+3": -6.69, "+2": -3.12, "+1": 1.98, "0": 7.87}, "formation_energy_with_fermi_level_in_mid_gap_eV": 2.93, "growth_for_these_energies": {"favours_the_defect": "most", "chemical_potentials_from_elements_at_0_K_eV": {"Zr": -4.11}, "in_equilibrium_with": ["elemental P", "solid ZrO₂ from the Materials Project", "solid Sr₃(PO₄)₂ from the Materials Project"]}, "opposite_growth": {"chemical_potentials_from_elements_at_0_K_eV": {"Zr": -9.75}, "in_equilibrium_with": ["O₂ gas at 1000 K and 1 bar", "solid ZrP₂O₇ (structure by analogy)", "solid Sr₂P₂O₇ from the Materials Project"], "adds_to_formation_energy_eV": 5.64}, "unpaired_electrons": {"+4": 0, "+3": 1, "+2": 2, "+1": null, "0": 2}, "capture_of_a_carrier": {"charge_before": 2, "captures": "hole", "zero_phonon_line_eV": 3.57, "relaxation_energy_eV": 1.05, "mean_phonon_energy_meV": null, "huang_rhys_factor": null, "classical_barrier_to_nonradiative_capture_eV": null, "emission_peak_if_radiative_eV": 2.52, "emission_width_at_300_K_eV": 0.7}}, "structure": {"cell": {"a": 8.738, "c": 23.458}, "sites": [["Sr", "3a", 0, 0, 0], ["Zr", "6c", 0, 0, 0.1496], ["Zr", "6c", 0, 0, 0.3559], ["P", "18f", 0.0083, 0.2907, 0.7476], ["O", "18f", 0.0025, 0.1822, 0.0881], ["O", "18f", 0.0035, 0.8086, 0.1972], ["O", "18f", 0.0568, 0.2201, 0.4029], ["O", "18f", 0.0652, 0.2187, 0.6975]], "relaxed_in": "r²SCAN", "starting_structure": "a calculated one from the Materials Project"}, "ground_state": {"method": "r²SCAN", "program": "our DFT code", "energy_above_hull_meV_per_atom": 0, "magnetic_order": "none"}, "notes_on_the_results": {"notes": ["Aligned by the mean electrostatic potential, HSE06's valence-band top lies 0.81 eV below r²SCAN's, and its conduction-band bottom 0.39 eV above r²SCAN's, whose gap is 5.21 eV with the supercell's settings. Unless it is said below, a deep level stays put while those edges move, so its depth changes by that edge's shift.", "At a charge of +4, it has 6 O at 2.15 to 2.19 Å, and one Sr atom has moved 0.8 Å off its site. At a charge of +3, with one unpaired electron and 95% of the atoms' spin on one Zr, it has 6 O at 2.18 to 2.35 Å, and one Sr atom has moved 0.8 Å off its site. At a charge of +2, with two unpaired electrons and 90% of the atoms' spin on one Zr, it has 6 O at 2.39 to 2.52 Å. At a charge of +1, with one unpaired electron and 68% of the atoms' spin on one Zr, it has 6 O at 2.40 to 2.51 Å. At a charge of 0, with two unpaired electrons and 79% of the atoms' spin on two Zr, it has 5 O at 2.23 to 2.61 Å.", "From its element at 0 K, whatever else that would form, it costs 4.11 eV less.", "At a charge of +2 the defect can capture a hole from the valence-band top, which frees 3.57 eV. The atoms then rearrange, by 21.1 amu^½ Å in mass-weighted distance, and give 1.05 eV to phonons, so the emission peaks at 2.52 eV. Of that relaxation, 0.42 eV is the correction for the cell's size, mostly for the ions' polarisation beyond it. The motion and its forces are only those within the cell. An atom moves by 1.5 Å or more, so that distance is too long if a like site lies nearer. By the forces that set off that motion, the phonons' mean energy is 76 meV, and so the Huang–Rhys factor is 14. That makes the band 0.66 eV wide at half its height in the cold, and 0.70 eV at 300 K. The two states' parabolas cross 1.5 eV up, which is the classical barrier to capture without light. Any error in HSE06's gap passes into these energies. One pair of parabolas doesn't describe so long a move, so the phonons' energy, the Huang–Rhys factor and the barrier can't be trusted. The hole is taken from its band's edge, though by this method it first traps itself in this crystal, by 1.06 eV, which would lower the zero-phonon line by as much. In our tests in GaN, this method's emission peaks were 0.15 to 0.9 eV too low.", "Where Zr has a partly filled d or f shell, its levels are less sure, since r²SCAN misplaces such a shell. The spin isn't settled, since with three unpaired electrons the charge of +1 lies only about 0.11 eV higher than with one. No run was made at a negative charge, since the search stops where PBEsol shows no level of the defect's own for more electrons, so such a state isn't ruled out.", "O₂ is taken as no richer than at 1000 K and 1 bar, and all else is at 0 K. With the Fermi level less than 2.32 eV above the valence-band top its energy is below zero, so it would form until it had pushed the Fermi level back.", "The size correction reaches 3.2 eV, so the energy at a charge of +4 and +3 is less sure. Each charge's spin was chosen at a k-point that splits degenerate levels, and in PBEsol unless another came close there, so a higher one may be the true one. Only its likeliest places were calculated, so a lower one may have been missed. Only the nearest neighbours are listed, so longer bonds may be left out. HSE06 often makes so wide a gap too narrow, by a few tenths of an eV or, in the widest, by over 2 eV, so levels may lie further from one edge or both than is given, and one just inside the true gap may be missed. The edges' error also passes into the formation energies of charged states, and of those with a shallow or localised carrier."], "on_the_method": {"known_error": "This sort of defect wasn't checked systematically, but donors' levels deeper than 0.1 eV were 0.4 eV from measured ones on average, and anion vacancies' 0.6 eV; formation energies were 0.5 eV off for Schottky and Frenkel pairs, nearly all in halides, and a like calculation of neutral oxygen vacancies was 0.8 eV off."}}, "run_times": {"this_property": ["Our DFT code, r²SCAN single point (35 atoms, 25 k-points): 13 s on 4 vCPUs (AMD EPYC).", "Our DFT code, HSE06 single point with band energies (35 atoms, 16 k-points, bands at 1 k-point): 96 s on 16 vCPUs (AMD EPYC).", "Our DFT code, r²SCAN single point with band energies (35 atoms, 50 k-points, bands at 4 k-points): 13 s on 16 vCPUs (AMD EPYC).", "Our DFT code, r²SCAN DFPT Γ-point phonons, permittivity and Born charges with their ground state (35 atoms, 25 k-points, further k-points of its own for the field's response): 83 s on 16 vCPUs (AMD EPYC).", "pydefect, finite-size charge corrections, 20 runs: 2 to 5 s each on 4 vCPUs (AMD EPYC), summing to 67 s.", "Its runs, timed or not, include those on the perfect crystal, and any on an element, but not those behind its hull of competing phases."]}}